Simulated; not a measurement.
{"formula": "Ac2MnPuS6", "space_group": "R-3", "property": "band gap", "method": {"name": "HSE06, without phonons or spin–orbit coupling", "program": "dft", "known_error": "We have no test on such magnets, and in our tests on four magnetic dioxides of actinides HSE06 missed the measured gap by 0.3 eV on average."}, "notes": ["The least direct gap is taken within one spin.", "HSE06 can hold up moments and open a false gap in a compound that is really a metal, as many with one d electron or a mixed valence are.", "Spin–orbit coupling, which is left out, splits a partly filled f shell, and may change this gap markedly.", "Coordinates of k are in the reciprocal axes of the conventional cell.", "The remaining notes are on the crystal's structure and ground state.", "A partly filled 5f shell has several states in r²SCAN, and a calculation can end in one that is up to 0.1 eV per atom above the lowest, with another gap and another ranking of the magnetic orders.", "r²SCAN puts the filled 5f levels of plutonium too high and the empty ones too low, so the real gap may be much wider than r²SCAN's.", "r²SCAN can choose the wrong magnetic order, or give one to a crystal that really has none."], "caution": "The crystal's structure or ground state is in some doubt; see the notes after the results.", "values": {"band_gap_eV": 1.33, "gap_type": "indirect", "valence_top_at": "zone-boundary point k = (0.5, 0, 0.5)", "conduction_bottom_at": "zone-boundary point k = (0, 0.5, 1)", "least_direct_gap_eV": 1.44, "least_direct_gap_at": "zone-boundary point k = (0, 0, 1.5)", "band_gap_with_spin_orbit_eV": null}, "structure": {"cell": {"a": 7.226, "c": 16.669}, "sites": [["Mn", "3a", 0, 0, 0], ["Ac", "6c", 0, 0, 0.2279], ["Pu", "3b", 0, 0, 0.5], ["S", "18f", 0.0175, 0.4171, 0.7509]], "relaxed_in": "r²SCAN", "starting_structure": "a calculated one from the Alexandria database"}, "ground_state": {"method": "r²SCAN", "program": "dft", "energy_above_hull_meV_per_atom": 88, "band_gap_eV": 0.42, "band_gap_with_spin_orbit_eV": 0.34, "magnetic_order": "ferromagnetic", "kind_of_order_is_decided_in_this_method": false}, "notes_on_the_results": {"notes": ["Both edges belong to the majority spin.", "HSE06 with spin–orbit coupling isn't set up here for magnets. The change that the coupling makes in r²SCAN would leave a gap of 1.26 eV, but what it does to this partly filled shell there needn't hold in HSE06.", "The remaining notes are on the crystal's structure and ground state.", "The ground state's moments on plutonium are the spins alone, without the orbital moments that spin–orbit coupling brings. The real moments on plutonium, and their order, may be quite different, or they may vanish.", "A distortion to a lower symmetry strains the crystal by up to 0.9% and shifts atoms by up to 0.05 Å, which is averaged out in the structure that is given."]}, "run_times": {"this_property": ["HSE06 single point with band energies, 2 runs (10 atoms, 3×3×3 k-mesh, bands at 9 k-points, spin-polarised): 19 to 22 min each on 16 vCPUs (Intel Xeon).", "PBEsol+U single point, 2 runs (10 atoms, 12 k-points, spin-polarised): 6 to 22 s each on 4 vCPUs (AMD EPYC).", "PBEsol+U search for the lowest filling of the orbitals (10 atoms, 12 k-points, spin-polarised, light settings): 73 s on 4 vCPUs (AMD EPYC).", "Together these used 11 vCPU-hours."]}}